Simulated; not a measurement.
{"subject": "Diffusion of one V adatom on Mo(110)", "series": ["Adatoms on Mo(110), in which the adatom changes", "V adatoms on metals' bcc (110) faces, in which the substrate's metal changes"], "substrate": "The cell has Mo₆₄ and one adatom, in 10.89 × 10.89 Å at 109°, and is 22.2 Å high. It was cut from the bcc crystal (a = 3.143 Å in r²SCAN+rVV10), with close-packed rows along x, and its lowest 32 atoms are held. The clean slab was relaxed in each semilocal method, also from one random shake, which found nothing lower by over 0.02 eV. No other reconstruction was tried, whatever the real face does.", "method": {"r²SCAN+rVV10": "Plane-wave PAW in the DFT code, with a cutoff of 450 eV (the middle of a smooth one), 3 × 3 k-points centred on Γ, Gaussian smearing of 0.15 eV extrapolated to zero, and a dipole correction. Spin is collinear, with a free moment. Each site and saddle is converged to 0.03 eV/Å on DFT's own forces, and each saddle's DFT curvature along its path is negative or nearly zero, unless a doubt says otherwise. Forces had an SCF tolerance of 1e-6 eV an atom, which is looser than the default. Each energy had the default, and the program's search for lower electronic states.", "PBEsol": "Converged in the same way at its own lattice constant (-0.4%), with a cutoff of 420 eV. Its points began at r²SCAN+rVV10's, and it had no search of its own for other sites or paths.", "RPBE": "Converged in the same way at its own lattice constant (+1.0%), with a cutoff of 420 eV. Its points began at r²SCAN+rVV10's, and it had no search of its own for other sites or paths.", "search": "The learned potential PET-OMat-S v1.0.0, corrected to this case's 16 r²SCAN+rVV10 points, proposed the structures. From 6 unlike places it found 1 site and traced 2 paths between sites, and 2 exchanges with one surface atom, of which DFT followed the lowest if it came within about 0.6 eV of the hops. Every energy here is DFT's, but which sites a saddle joins, and the stability of each point in other directions, rest on that corrected potential. An exchange that DFT didn't follow can still end far below the adatom's lowest site.", "left_out": "The energies have no zero-point or thermal part, and no spin–orbit coupling. The cell is neutral, and the surface has no defects but those named."}, "known_errors": ["Against 87 measured barriers on flat faces, mostly of metals, r²SCAN+rVV10's median error is 26% (0.08 eV), more often too high than too low, which misses our mark of 20%. Between cases that share an adatom or a substrate and differ by over 0.1 eV, it has the right order in 169 of 186 pairs, with a mean error of 47% of the mean difference. The measurements have errors too, and those of different laboratories sometimes differ severalfold. On the 67 that all three have, the median errors are 25% in r²SCAN+rVV10, 26% in PBEsol and 19% in RPBE.", "Against 26 measured adsorption energies of metal atoms, nearly all on metals, r²SCAN+rVV10's median error is 26% (0.53 eV; always guessing the measured median gives 15%), and it binds too strongly in 21. That misses our mark of 10%.", "A harder search from other starts, begun on another potential, was made for 24 random cases of this sort. It changed none of 31 barriers by over 0.03 eV, and 2 more had a value in only one of the searches. Rearranged structures are only met by chance, and it met one over 0.1 eV below the usual search's lowest in 1 of those cases. In one its lowest site was 1.6 eV (20%) higher.", "In 15 random cases on flat metals, two more layers with a finer k-mesh and more vacuum changed barriers by a mean of 0.01 eV (2% of their mean size) and at most 0.03 eV, and adsorption energies by a mean of 0.04 eV (1% or less of their mean size) and at most 0.14 eV. In 1 case the larger cell gave no barrier. In one more the two cells' lowest sites were unlike structures, 2.8 eV apart.", "In 11 random cases on flat metals, a wider cell changed barriers by a mean of 0.01 eV (3% of their mean size) and at most 0.07 eV, and adsorption energies by a mean of 0.04 eV (1% of their mean size) and at most 0.11 eV. In one more the two cells' lowest sites were unlike structures, 1.1 eV apart."], "meanings": "An adsorption energy is from the clean slab and the free atom, and is negative where the atom binds. A barrier for hopping is the highest saddle on the lowest route that was found from the adatom's lowest site to a copy of it, less that site's energy. A structure counts as rearranged, and not as a site, if an atom of the slab has left its place, or if the adatom lies over 2 Å below where it would touch the slab from above (by covalent radii).", "energies_eV": {"barrier for hopping, in the easiest direction": {"r²SCAN+rVV10": 0.41, "PBEsol": 0.412, "RPBE": 0.399}, "adsorption energy": {"r²SCAN+rVV10": -4.298, "PBEsol": -5.085, "RPBE": -4.128}}, "agreement_between_methods": ["The barrier for hopping spans 0.013 eV among these 3 methods, or 3% of their mean size.", "The adsorption energy spans 0.957 eV among these 3 methods, or 21% of their mean size.", "They agree on the sign of each energy that more than one of them gives."], "rates_per_second": {"about": "At 25, 100, 250 and 400 °C, for crossing one copy of that saddle from the site that its barrier counts from, by transition-state theory with no tunnelling or recrossing. Every method takes r²SCAN+rVV10's prefactors, which treat the adatom alone, on a held slab, as a quantum harmonic oscillator. The prefactors haven't been checked against measurements, and an error of 0.1 eV in a barrier changes a rate 49-fold at 25 °C and 5.6-fold at 400 °C.", "hopping, in the easiest direction": {"prefactor": "3.3e12, 3.3e12, 3.3e12, 3.2e12 (from vibrations of 2.8, 3.5 and 6.1 THz at the site, and 3.3 and 5.6 THz across the saddle)", "r²SCAN+rVV10": "3.9e5, 9.5e6, 3.6e8, 2.8e9", "PBEsol": "3.6e5, 8.9e6, 3.5e8, 2.7e9", "RPBE": "5.9e5, 1.3e7, 4.7e8, 3.3e9", "fastest_over_slowest": "1.7, 1.5, 1.3, 1.3"}}, "routes_in_r²SCAN+rVV10": {"barrier for hopping, in the easiest direction": "Routes of this height span the whole plane. On the corrected potential one of them has 1 move, of 2.7 Å, and advances by (-0.9, 2.6) Å."}, "sites_and_saddles_in_r²SCAN+rVV10": {"lowest site": {"place": "a long bridge (the lattice's own site)", "nearest_neighbours_A": "2 Mo at 2.47, 2 Mo at 2.87", "height_over_the_clean_slab's_outermost_atom_A": 1.9, "most_displaced_atom_of_the_slab": "Mo, by 0.07 Å", "adatom's_Bader_charge_e": 0.39, "adatom's_Hirshfeld_moment_muB": 2.34, "cell's_moment_muB": 2.11, "change_in_the_work_function_eV": -0.55, "atoms_around_the_adatom_A": "V 0.00 0.00 0.00; Mo -0.91 -1.29 -1.90; Mo 0.92 1.29 -1.89; Mo -1.79 1.27 -1.84; Mo 1.80 -1.27 -1.84; Mo 0.00 0.00 -4.06"}, "saddle of the hop": {"energy_over_the_lowest_site_eV": 0.41, "place": "a short bridge", "nearest_neighbours_A": "2 Mo at 2.42", "height_over_the_clean_slab's_outermost_atom_A": 1.93, "most_displaced_atom_of_the_slab": "Mo, by 0.09 Å", "adatom's_Bader_charge_e": 0.42, "adatom's_Hirshfeld_moment_muB": 2.42, "cell's_moment_muB": 2.06, "change_in_the_work_function_eV": -0.55, "adatom's_rough_share_of_the_motion_along_the_path": 0.97, "atoms_around_the_adatom_A": "V 0.00 0.00 0.00; Mo 1.43 0.03 -1.95; Mo -1.44 -0.04 -1.95; Mo 0.43 2.52 -1.87; Mo -0.44 -2.52 -1.87; Mo 2.27 -2.55 -1.89; Mo -2.27 2.55 -1.89"}}, "clean_surface": {"work_function_eV": {"r²SCAN+rVV10": 4.75, "PBEsol": 4.72, "RPBE": 4.43}, "top_layer's_d_band_centre_from_the_Fermi_level_eV": {"r²SCAN+rVV10": {"Mo": -0.22}}}, "free_atom": {"moment_muB": {"r²SCAN+rVV10": 5.0, "PBEsol": 5.0, "RPBE": 5.0}, "has_fractional_occupations_in": ["PBEsol"], "note": "Each is that method's lowest state, while the real atom has 3 unpaired electrons (by ASE's table)."}, "notes_on_the_results": {"doubts": ["The methods give the adatom unlike spins at its lowest site, with 2.3 μB in r²SCAN+rVV10, 0.0 μB in PBEsol and 1.6 μB in RPBE."]}, "run_times": ["r²SCAN+rVV10 relaxation of a bulk metal in the DFT code (1 atoms): 9 s on 8 vCPUs (AMD EPYC).", "r²SCAN+rVV10 relaxation of a clean slab (64 atoms): 388 s on 16 vCPUs (AMD EPYC).", "search for sites and paths on the learned potential PET-OMat-S v1.0.0 (65 atoms): 140 s on 8 vCPUs (AMD EPYC).", "r²SCAN+rVV10 single points that steer the search in the DFT code, 3 runs (65 atoms): 178 to 364 s each on 16 vCPUs (AMD EPYC, AMD EPYC 9755).", "search for sites and paths on the learned potential PET-OMat-S v1.0.0, corrected to the DFT points so far, 3 runs (65 atoms): 83 to 192 s each on 8 vCPUs (AMD EPYC, Intel Xeon).", "r²SCAN+rVV10 points that settle a minimum, and its search for lower states, in the DFT code, 2 runs (65 atoms): 420 to 889 s each on 16 vCPUs (AMD EPYC).", "r²SCAN+rVV10 points that settle a saddle, and its search for lower states, in the DFT code (65 atoms): 617 s on 16 vCPUs (AMD EPYC).", "r²SCAN+rVV10 single point of a clean slab, with the search for lower states, in the DFT code (64 atoms): 391 s on 16 vCPUs (AMD EPYC).", "r²SCAN+rVV10 states of a free atom in the DFT code (1 atoms): 68 s on 8 vCPUs (AMD EPYC).", "r²SCAN+rVV10 single points for the adatom's vibrations in the DFT code, 2 runs (65 atoms): 789 to 1,169 s each on 16 vCPUs (Intel Xeon).", "PBEsol relaxation of a bulk metal in the DFT code (1 atoms): 7 s on 8 vCPUs (AMD EPYC).", "PBEsol relaxation of a clean slab, 2 runs (64 atoms): 19 to 195 s each on 16 vCPUs (AMD EPYC).", "PBEsol single point of a clean slab, with the search for lower states, in the DFT code (64 atoms): 199 s on 16 vCPUs (AMD EPYC).", "PBEsol states of a free atom in the DFT code (1 atoms): 22 s on 8 vCPUs (AMD EPYC).", "PBEsol points that settle a saddle, and its search for lower states, in the DFT code (65 atoms): 495 s on 16 vCPUs (AMD EPYC).", "PBEsol points that settle a minimum, and its search for lower states, in the DFT code (65 atoms): 1,719 s on 16 vCPUs (Intel Xeon).", "RPBE relaxation of a bulk metal in the DFT code (1 atoms): 7 s on 8 vCPUs (AMD EPYC).", "RPBE relaxation of a clean slab, 2 runs (64 atoms): 21 to 323 s each on 16 vCPUs (AMD EPYC).", "RPBE single point of a clean slab, with the search for lower states, in the DFT code (64 atoms): 215 s on 16 vCPUs (AMD EPYC).", "RPBE states of a free atom in the DFT code (1 atoms): 31 s on 8 vCPUs (AMD EPYC).", "RPBE points that settle a saddle, and its search for lower states, in the DFT code (65 atoms): 354 s on 16 vCPUs (AMD EPYC).", "RPBE points that settle a minimum, and its search for lower states, in the DFT code (65 atoms): 426 s on 16 vCPUs (Intel Xeon)."]}